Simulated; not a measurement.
{"formula": "NaSr3Br7", "space_group": "Cmcm", "property": "Bader charges", "method": {"name": "r²SCAN+rVV10, with Bader's analysis of the density", "program": "our DFT code", "known_error": "In our tests on over 100 crystals, our DFT code's and VASP's mean charges of an element differed by 0.01 e in the median, and by about 0.3 e at most, in perchlorates, where our DFT code's match a calculation with all the electrons."}, "notes": ["A Bader charge is not an oxidation state: in a salt it's usually smaller, and in an alloy it also counts how the atoms share the space.", "Our own script averages the atoms' charges, and gives any maximum of the density on a bond between two like atoms of a non-metal or metalloid to those atoms.", "The remaining notes are on the crystal's structure and ground state.", "The gap of a halide in r²SCAN+rVV10 is typically 25 to 35% too narrow, by our tests."], "values": {"mean_charges_e": {"Na": 0.88, "Sr": 1.61, "Br": -0.82}, "mean_basin_volumes_Å3": {"Na": 9.8, "Sr": 20.0, "Br": 41.3}}, "structure": {"cell": {"a": 10.423, "b": 14.316, "c": 9.985}, "sites": [["Na", "4a", 0, 0, 0], ["Sr", "4b", 0, 0.5, 0], ["Sr", "8g", 0.2241, 0.227, 0.25], ["Br", "4c", 0, 0.0903, 0.25], ["Br", "4c", 0, 0.3674, 0.25], ["Br", "4c", 0, 0.6378, 0.25], ["Br", "16h", 0.2311, 0.1239, 0.5293]], "relaxed_in": "r²SCAN+rVV10", "starting_structure": "a calculated one from the Alexandria database"}, "ground_state": {"method": "r²SCAN+rVV10", "program": "our DFT code", "energy_above_hull_meV_per_atom": 63, "magnetic_order": "none"}, "notes_on_the_results": {"notes": ["The basins leave out 4% of the cell, where the density is under 0.001 electrons per bohr³."]}, "run_times": {"this_property": ["Our DFT code, r²SCAN+rVV10 single point with Bader charges (22 atoms, 60 k-points): 13 s on 16 vCPUs (Intel Xeon)."]}}